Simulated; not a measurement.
{"formula": "KYTeSe", "space_group": "R3m", "property": "Bader charges", "method": {"name": "r²SCAN+rVV10, with Bader's analysis of the density", "program": "our DFT code", "known_error": "In our tests on over 100 crystals, our DFT code's and VASP's mean charges of an element differed by 0.01 e in the median, and by about 0.3 e at most, in perchlorates, where our DFT code's match a calculation with all the electrons."}, "notes": ["A Bader charge is not an oxidation state: in a salt it's usually smaller, and in an alloy it also counts how the atoms share the space.", "Our own script averages the atoms' charges, and gives any maximum of the density on a bond between two like atoms of a non-metal or metalloid to those atoms.", "The values leave out spin–orbit coupling.", "The remaining notes are on the crystal's structure and ground state.", "The gap in r²SCAN+rVV10 is typically 20 to 30% too narrow, by our tests.", "With spin–orbit coupling a gap in r²SCAN+rVV10 is usually too narrow, so it needn't be nearer the real one than the gap without."], "values": {"mean_charges_e": {"K": 0.79, "Y": 1.93, "Te": -1.32, "Se": -1.41}, "mean_basin_volumes_Å3": {"K": 21.7, "Y": 16.0, "Te": 47.9, "Se": 40.9}}, "structure": {"cell": {"a": 4.314, "c": 23.535}, "sites": [["K", "3a", 0, 0, 0], ["Y", "3a", 0, 0, 0.4894], ["Te", "3a", 0, 0, 0.2324], ["Se", "3a", 0, 0, 0.7592]], "relaxed_in": "r²SCAN+rVV10", "starting_structure": "a calculated one from the Open Quantum Materials Database"}, "ground_state": {"method": "r²SCAN+rVV10", "program": "our DFT code", "energy_above_hull_meV_per_atom": 15, "magnetic_order": "none"}, "run_times": {"this_property": ["Our DFT code, r²SCAN+rVV10 single point with Bader charges (4 atoms, 392 k-points): 19 s on 4 vCPUs (Intel Xeon)."]}}